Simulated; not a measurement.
{"material": "amorphous C₄₈Si₂₇H₁₅N₁₀ at 2.221 g/cm³", "family": "covalent amorphous films", "design": {"base": "C", "second": "N", "second_percent": 10, "third": "Si", "third_percent": 27, "fourth": "H", "fourth_percent": 15, "packing": 82}, "nominal_atomic_percent": {"C": 48.0, "H": 15.0, "N": 10.0, "Si": 27.0}, "method": "One cell of this glass, which learned potentials quenched from the melt and DFT then relaxed. One cell's values scatter about the glass's. Springs hindered gas molecules from forming while it was hot, and where there is Si they also hinder any O from bonding to C or H. The density is an input. So fast a quench leaves far more dangling bonds than a real film has, and the composition may really crystallise or unmix. VASP then calculated the cells in r²SCAN+rVV10 at one k-point, without spin. A learned potential proposes how the ions follow a strain or a field, and directions in which it slides are pinned. That can leave one cell's modulus a fifth too high. The moduli are Voigt's averages, an upper bound. Neighbours are counted within 0.4 Å of the sum of their covalent radii but not across four-membered rings, and their means are over the atoms other than hydrogen. The mean bond length averages each kind of bond's median, and leaves out bonds to hydrogen. The formation energy is from the elements' crystals and molecules, with no correction. The electrons' responses are plain r²SCAN's. The spectrum is of independent electrons on a finer mesh, with the empty bands raised by HSE06's shift. The index is at 633 nm, from ε∞ in a finite field, with that spectrum's dispersion.", "check_against_measurements": {"summary": "Against measurements on deposited films, at their measured densities, this method's mean error, and its root-mean-square error in a change, were: Young's modulus 15% high and 31% (9 cases, and 4 with no value); index 31% high and 76% (10 cases, and 7 with no value); dielectric constant κ 4% low and 23% (13 cases, and 1 with no value). Over amorphous materials of all sorts, they were 1% high and 2% for 50 bond lengths, and 1% high and 13% for 53 coordination numbers. The index did no better than predicting no change. No formation energy or thermal conductivity was compared.", "properties": {"Young's modulus": {"bar": "missed, with an error in a change of 31%, against a bar of 22% and 143% for predicting no change", "least_change_taken_as_resolved": "37%"}, "dielectric constant κ": {"bar": "missed, with an error in a change of 23%, against a bar of 15% and 40% for predicting no change", "least_change_taken_as_resolved": "27%"}, "mean bond length": {"bar": "missed, with an error in a change of 2.7% among films, against a bar of 2% and 22% for predicting no change", "least_change_taken_as_resolved": "4%"}, "mean coordination number": {"bar": "missed, with an error in a change of 13% (15% among films), against a bar of 10% and 69% for predicting no change", "least_change_taken_as_resolved": "17%"}}, "failed": {"refractive index": "an error in a change of 76%, against a bar of 3.5% and 18% for predicting no change"}}, "atoms_in_the_cell": {"C": 54, "H": 17, "N": 11, "Si": 30}, "density_g_per_cm3": 2.221, "youngs_modulus_gpa": 160.51, "mean_coordination": 3.453, "mean_bond_length_angstrom": 1.749, "formation_energy_ev_per_atom": 0.128, "pressure_gpa": -2.122, "bulk_modulus_gpa": 106.234, "shear_modulus_gpa": 64.297, "hse06_gap_between_levels_at_gamma_ev": 0.212, "failures": ["It gave no response to a field. Its gap in r²SCAN is under 0.25 eV, which is too narrow for a finite field."], "structure_from_the_learned_potential": {"cubic_cell_side_angstrom": 10.752, "positions_angstrom": {"C": [[8.869, 0.549, 3.475], [7.362, 8.224, 1.433], [3.789, 2.356, 5.065], [5.621, 9.231, 8.304], [1.269, 7.149, 9.808], [3.127, 9.573, 10.03], [2.611, 7.163, 9.627], [4.734, 6.833, 7.953], [6.06, 0.671, 0.967], [3.525, 8.293, 9.416], [4.648, 8.108, 8.598], [3.553, 5.262, 0.118], [8.886, 7.275, 10.021], [0.131, 2.557, 6.374], [7.695, 9.067, 0.337], [9.472, 2.803, 0.816], [3.372, 5.929, 9.659], [4.073, 5.713, 8.411], [0.464, 0.272, 8.829], [6.426, 8.596, 2.5], [0.753, 9.878, 4.567], [0.898, 6.545, 4.789], [9.966, 1.275, 6.307], [7.901, 6.936, 1.43], [5.504, 3.678, 0.755], [3.411, 1.894, 3.713], [0.6, 3.077, 5.165], [4.6, 4.424, 0.223], [9.387, 6.466, 9.003], [2.641, 9.899, 6.955], [8.992, 6.723, 0.584], [7.762, 10.548, 3.501], [1.324, 9.261, 3.524], [7.582, 5.52, 7.746], [3.778, 9.99, 6.257], [8.181, 8.47, 9.929], [7.483, 5.753, 2.238], [0.014, 1.598, 9.288], [10.028, 5.755, 0.878], [3.066, 2.066, 0.204], [7.892, 3.495, 5.686], [8.878, 3.647, 3.34], [8.668, 6.348, 7.719], [3.895, 0.714, 3.46], [4.494, 10.328, 3.382], [0.449, 7.314, 6.105], [1.869, 4.409, 2.937], [8.442, 7.44, 4.659], [1.957, 2.3, 0.945], [8.76, 9.264, 7.075], [5.014, 2.674, 5.497], [8.294, 4.12, 4.502], [5.283, 3.377, 6.832], [0.417, 2.189, 3.893]], "H": [[9.264, 7.557, 3.937], [2.43, 9.412, 0.102], [0.031, 6.447, 4.123], [5.531, 7.961, 2.468], [7.404, 5.092, 8.733], [0.828, 6.814, 7.002], [2.954, 2.437, 5.749], [7.398, 10.649, 9.104], [0.846, 4.628, 2.592], [3.988, 10.119, 10.425], [5.852, 2.516, 4.824], [5.394, 10.012, 9.038], [8.323, 9.783, 6.214], [5.332, 6.799, 7.048], [10.736, 6.222, 1.585], [1.214, 9.64, 2.503], [0.761, 8.114, 9.832]], "N": [[4.487, 5.359, 2.925], [2.307, 7.079, 2.077], [3.715, 7.523, 4.498], [5.014, 1.889, 9.283], [2.571, 3.158, 7.98], [7.873, 2.39, 8.451], [6.647, 0.864, 6.894], [0.506, 4.097, 9.51], [6.062, 5.698, 5.12], [6.025, 9.131, 5.359], [3.219, 4.991, 5.643]], "Si": [[8.952, 4.442, 1.728], [6.631, 4.61, 6.401], [0.787, 3.0, 8.143], [0.078, 5.696, 9.898], [2.958, 5.584, 1.959], [0.385, 2.769, 10.705], [10.307, 10.414, 7.377], [9.484, 2.129, 2.67], [1.93, 2.568, 2.825], [4.378, 9.07, 4.761], [7.553, 5.846, 4.171], [2.113, 7.567, 3.642], [10.402, 0.628, 4.567], [3.692, 4.297, 7.225], [8.219, 1.939, 6.68], [2.271, 10.655, 8.67], [7.516, 9.231, 8.441], [5.868, 4.877, 2.102], [1.65, 4.772, 4.798], [7.274, 8.852, 4.203], [6.142, 2.132, 8.033], [4.995, 1.91, 0.297], [4.398, 5.902, 4.622], [5.615, 10.222, 6.665], [9.283, 7.525, 6.368], [6.1, 10.435, 2.457], [1.036, 9.145, 6.245], [3.267, 1.954, 9.057], [7.472, 0.139, 0.049], [8.889, 1.86, 9.844]]}}, "structure_relaxed_by_dft": {"cubic_cell_side_angstrom": 10.752, "positions_angstrom": {"C": [[8.864, 0.532, 3.455], [7.425, 8.211, 1.428], [3.792, 2.336, 5.058], [5.62, 9.246, 8.314], [1.277, 7.146, 9.804], [3.087, 9.559, 10.009], [2.618, 7.124, 9.612], [4.736, 6.853, 7.92], [5.995, 0.559, 0.889], [3.524, 8.275, 9.414], [4.656, 8.119, 8.615], [3.64, 5.256, 0.087], [8.852, 7.247, 10.018], [0.102, 2.548, 6.379], [7.793, 9.097, 0.344], [9.448, 2.825, 0.822], [3.376, 5.882, 9.642], [4.123, 5.718, 8.382], [0.426, 0.29, 8.831], [6.472, 8.57, 2.478], [0.744, 9.863, 4.59], [0.866, 6.525, 4.788], [9.942, 1.257, 6.321], [7.92, 6.911, 1.421], [5.55, 3.563, 0.813], [3.38, 1.849, 3.719], [0.595, 3.058, 5.174], [4.886, 4.654, 0.367], [9.363, 6.443, 9.005], [2.63, 9.879, 6.98], [9.004, 6.703, 0.568], [7.73, 10.556, 3.517], [1.341, 9.264, 3.541], [7.551, 5.532, 7.771], [3.752, 10.023, 6.246], [8.178, 8.469, 9.918], [7.512, 5.734, 2.236], [10.74, 1.589, 9.312], [10.069, 5.758, 0.884], [3.036, 2.065, 0.197], [7.904, 3.507, 5.714], [8.971, 3.675, 3.395], [8.656, 6.341, 7.716], [3.881, 0.684, 3.433], [4.488, 10.3, 3.348], [0.442, 7.293, 6.101], [1.874, 4.404, 2.929], [8.431, 7.438, 4.657], [1.935, 2.299, 0.961], [8.746, 9.25, 7.064], [5.021, 2.679, 5.461], [8.317, 4.123, 4.535], [5.277, 3.371, 6.807], [0.413, 2.177, 3.895]], "H": [[9.253, 7.557, 3.929], [2.413, 9.392, 0.103], [10.748, 6.415, 4.121], [5.619, 7.874, 2.477], [7.348, 5.101, 8.759], [0.813, 6.776, 7.001], [2.96, 2.399, 5.755], [7.465, 10.651, 9.108], [0.848, 4.619, 2.585], [3.948, 10.119, 10.398], [5.85, 2.572, 4.76], [5.414, 10.04, 9.049], [8.315, 9.781, 6.2], [5.251, 6.881, 6.963], [0.035, 6.252, 1.577], [1.25, 9.652, 2.516], [0.778, 8.112, 9.937]], "N": [[4.486, 5.399, 2.928], [2.237, 7.06, 2.051], [3.678, 7.512, 4.504], [4.977, 1.912, 9.266], [2.549, 3.168, 7.952], [7.85, 2.402, 8.458], [6.647, 0.871, 6.891], [0.454, 4.09, 9.497], [6.061, 5.696, 5.109], [5.98, 9.121, 5.347], [3.211, 4.994, 5.633]], "Si": [[8.985, 4.471, 1.761], [6.612, 4.626, 6.405], [0.786, 3.024, 8.136], [0.121, 5.704, 9.913], [2.981, 5.587, 1.945], [0.393, 2.784, 10.725], [10.273, 10.382, 7.378], [9.47, 2.125, 2.673], [1.928, 2.566, 2.826], [4.32, 9.069, 4.744], [7.552, 5.845, 4.153], [2.093, 7.551, 3.626], [10.393, 0.606, 4.572], [3.703, 4.308, 7.202], [8.197, 1.923, 6.695], [2.266, 10.663, 8.67], [7.506, 9.247, 8.437], [5.816, 5.003, 1.914], [1.654, 4.775, 4.788], [7.262, 8.852, 4.22], [6.107, 2.152, 8.027], [4.96, 1.893, 0.312], [4.392, 5.896, 4.596], [5.592, 10.229, 6.656], [9.276, 7.515, 6.348], [6.084, 10.395, 2.424], [1.051, 9.12, 6.264], [3.237, 1.984, 9.061], [7.492, 0.158, 0.055], [8.852, 1.908, 9.863]]}}, "run_times": ["melt and quenches on learned NEPs in LAMMPS, and an anneal on PET-MAD-S 1.6, 6 runs (111 to 114 atoms): 5,587 to 6,294 s each on 4 vCPUs (AMD EPYC).", "r²SCAN+rVV10 relaxation in VASP, 6 runs (111 to 114 atoms): 270 to 616 s each on 16 vCPUs (AMD EPYC, Intel Xeon).", "r²SCAN response to a field in VASP, with no result, 3 runs: 77 to 6,672 s each on 16 vCPUs (AMD EPYC).", "r²SCAN+rVV10 elastic constants in VASP, 6 runs (111 to 114 atoms): 601 to 1,064 s each on 16 vCPUs (AMD EPYC).", "HSE06 levels in VASP, 4 runs (111 to 114 atoms): 64 to 1,066 s each on 16 vCPUs (AMD EPYC, Intel Xeon).", "r²SCAN optical spectrum in VASP, 4 runs (111 to 114 atoms): 421 to 793 s each on 16 vCPUs (AMD EPYC).", "r²SCAN response to a field in VASP (114 atoms): 1,048 s on 16 vCPUs (Intel Xeon).", "r²SCAN+rVV10 force constants in VASP (114 atoms): 805 s on 16 vCPUs (Intel Xeon)."]}